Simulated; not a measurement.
{"conductor": "TiN (rock salt)", "boundary": "Σ3 (55-1)/(117)[1-10] asymmetric tilt boundary", "disorientation_deg": 60.0, "series": ["The resistance of grain boundaries in TiN (rock salt): the misorientation of the (111) twin, on other planes through [1-10]", "The resistance of the Σ3 (55-1)/(117)[1-10] asymmetric tilt boundary in cubic conductors"], "method": "Landauer transmission at zero bias between two semi-infinite perfect crystals, from plane-wave PAW DFT in our DFT code, in r²SCAN, PBEsol and LAK (the meta-GGA of Lebeda, Aschebrock and Kümmel), all on one structure. The junction's potential comes from a slab of 330 atoms, with about 15 Å or more of each crystal, k-points that span 57 Å or more, Fermi–Dirac occupations at 300 K and no search for lower electronic states. Each crystal's potential comes from a bulk run of its own. The plane waves fade out smoothly around 510 eV in r²SCAN, 480 eV in PBEsol and 570 eV in LAK. The conductance per area, G, is averaged over the electrons' energies at 300 K, with the atoms at rest, and is summed over 335 inequivalent k-points in r²SCAN, which the program refined. With G₁ and G₂ the perfect crystals' ballistic conductances, the specific resistance is 1/G − (1/G₁ + 1/G₂)/2, a formula that takes the arriving electrons' directions to be randomised. 1 fΩ m² is 10⁻¹⁵ Ω m². In r²SCAN, PBEsol and LAK we left out the program's second self-consistent run, at 300 K and on refined k-points.", "structure_found_by": "The clean boundary is flat, ordered and at 0 K. 1,706 trials on interatomic potentials, ranked by the learned potential PET-MAD, proposed its forms, at the crystal's own composition. r²SCAN relaxed the best in a periodic bicrystal, whose boundaries are about 13 Å apart, and this is the lowest that ended soundly, or the simplest that ties with it. It was then set between two perfect crystals at r²SCAN's lattice, which were held at the offset of that bicrystal's grains, and r²SCAN relaxed the 19 Å between them again, in a slab with about 7 Å or more of each.", "tests": "On 15 ordered grain boundaries in 11 conductors, 25 Å of each crystal in the slab changed the resistance by at most 0.5%. Relaxing a region about 10 Å thicker around each of those boundaries changed its resistance by at most 2%. As a second code, SIESTA with TBtrans repeated 200 of our smaller ordered boundaries in PBEsol, on the same structures and by the same formula. Of those, 95 had a guest, and 183 were drawn at random. It gave no result on 2 more. Our DFT code's whole resistance differed from SIESTA's by a median 1.3%, and by at most 20%.", "lab_check": "We found no usable measurement of the resistance of a boundary or fault in such a compound. On elemental metals' clean boundaries this method missed its lab check, as in earlier studies, since real polycrystals resisted up to several times as much.", "doubts": ["Some of these results are doubtful; see the notes after them."], "results": {"r²SCAN": {"specific_resistance_fOhm_m2": 1.61, "conductance_per_fOhm_m2": 0.4101, "perfect_crystal's_ballistic_conductance_per_fOhm_m2": {"lower grain": 1.27, "upper grain": 1.16}, "percent_of_channels_reflected": {"lower grain": 67.7, "upper grain": 64.6}, "percent_that_must_reflect_for_want_of_a_channel_at_the_same_wavevector_of_this_cell": {"lower grain": 11.0, "upper grain": 3.0}, "program's_estimate_of_the_k_sum's_error_in_the_conductance_percent": 0.7}, "PBEsol": {"specific_resistance_fOhm_m2": 1.58, "conductance_per_fOhm_m2": 0.4153, "perfect_crystal's_ballistic_conductance_per_fOhm_m2": {"lower grain": 1.27, "upper grain": 1.16}, "percent_of_channels_reflected": {"lower grain": 67.2, "upper grain": 64.1}, "percent_that_must_reflect_for_want_of_a_channel_at_the_same_wavevector_of_this_cell": {"lower grain": 11.0, "upper grain": 2.0}, "program's_estimate_of_the_k_sum's_error_in_the_conductance_percent": 0.7}, "LAK": {"specific_resistance_fOhm_m2": 1.63, "conductance_per_fOhm_m2": 0.4072, "perfect_crystal's_ballistic_conductance_per_fOhm_m2": {"lower grain": 1.27, "upper grain": 1.16}, "percent_of_channels_reflected": {"lower grain": 68.0, "upper grain": 65.0}, "percent_that_must_reflect_for_want_of_a_channel_at_the_same_wavevector_of_this_cell": {"lower grain": 11.0, "upper grain": 3.0}, "program's_estimate_of_the_k_sum's_error_in_the_conductance_percent": 0.7}}, "range_across_methods_as_percent_of_their_mean": 3.2, "resistivity_that_one_such_boundary_across_a_line_every_10_nm_would_add_uOhm_cm": {"r²SCAN": 16.1, "PBEsol": 15.8, "LAK": 16.3}, "copper_calculated_likewise": {"boundary": "Σ5 (210)[001] symmetric tilt boundary", "specific_resistance_fOhm_m2": {"r²SCAN": 0.142, "PBEsol": 0.14, "LAK": 0.146}, "this_boundary's_over_that": {"r²SCAN": 11, "PBEsol": 11, "LAK": 11}}, "the_boundary": {"about": "In r²SCAN, for the clean boundary in the periodic bicrystal. A bond joins unlike atoms within 2.64 Å. An atom is disturbed if its neighbours lie, as a root mean square, over a tenth of the shortest bond from their places in either grain.", "lattice_constants_A": [4.232, 4.232, 4.232], "energy_J_m2": 1.981, "excess_volume_A3_per_A2": 0.49, "repeat's_area_A2": 64.0, "the_boundary's_plane_is": "no mirror or glide plane", "disturbed_atoms_per_nm2": 71.9, "net_bonds_missing_per_nm2": 18.8, "shortest_distances_A": {"bicrystal": {"N–N": 2.57, "N–Ti": 1.99, "Ti–Ti": 2.77}, "bulk": {"N–N": 2.99, "N–Ti": 2.12, "Ti–Ti": 2.99}}}, "its_electrons": {"method": "r²SCAN", "percent_reflected_at_0.15_eV_below_the_Fermi_level_at_it_and_0.15_eV_above": [67, 66, 65], "least_and_most_Bader_charge_e": {"between_the_crystals": {"Ti": [1.44, 1.92], "N": [-1.86, -1.6]}, "in_the_lower_crystal": {"N": -1.83, "Ti": 1.83}}}, "structure": {"repeat_in_the_plane_A": [[5.9852, 0.0, 0.0], [1.4963, 10.6857, 0.0]], "lower_crystal": {"fills_the_heights_below_A": 3.483, "vectors_A": [[-2.9926, 0.0, 0.0], [-1.4963, -10.6857, 0.0], [0.0, 4.1905, 0.5926]], "atoms_A": [["Ti", 0.748, 5.343, 6.594], ["N", 0.748, 2.829, 9.261]]}, "atoms_between_A": [["Ti", 3.743, 5.765, 3.639], ["Ti", 6.73, 5.764, 3.638], ["N", 6.737, 7.857, 3.918], ["N", 3.738, 7.857, 3.918], ["Ti", 3.743, 9.95, 4.192], ["Ti", 6.732, 9.951, 4.194], ["N", 5.237, 1.364, 4.506], ["N", 2.245, 1.364, 4.507], ["Ti", 2.245, 3.467, 4.817], ["Ti", 5.237, 3.466, 4.812], ["N", 5.238, 5.557, 5.117], ["N", 2.245, 5.556, 5.115], ["Ti", 2.245, 7.644, 5.408], ["Ti", 5.237, 7.647, 5.375], ["N", 5.237, 9.738, 5.697], ["N", 2.245, 9.74, 5.696], ["Ti", 0.749, 1.159, 5.977], ["Ti", 3.742, 1.161, 5.978], ["N", 3.738, 3.254, 6.295], ["N", 0.751, 3.253, 6.296], ["Ti", 0.745, 5.347, 6.596], ["Ti", 3.747, 5.347, 6.599], ["N", 3.73, 7.433, 6.895], ["N", 6.744, 7.434, 6.895], ["Ti", 3.742, 9.524, 7.189], ["Ti", 6.733, 9.528, 7.193], ["N", 2.243, 0.945, 7.462], ["N", 5.239, 0.944, 7.461], ["Ti", 5.236, 3.042, 7.758], ["Ti", 2.245, 3.048, 7.777], ["N", 2.245, 5.136, 8.082], ["N", 5.238, 5.136, 8.094], ["Ti", 5.237, 7.247, 8.343], ["Ti", 2.244, 7.201, 8.473], ["N", 5.237, 9.307, 8.656], ["N", 2.244, 9.305, 8.66], ["Ti", 0.743, 0.715, 8.934], ["Ti", 3.746, 0.705, 8.937], ["N", 3.744, 2.824, 9.241], ["N", 0.746, 2.823, 9.243], ["Ti", 3.727, 5.0, 9.594], ["Ti", 0.76, 5.0, 9.591], ["N", 6.695, 7.039, 9.852], ["N", 3.779, 7.036, 9.853], ["Ti", 3.742, 9.086, 10.096], ["Ti", 6.732, 9.085, 10.098], ["N", 2.245, 0.513, 10.357], ["N", 5.236, 0.553, 10.365], ["Ti", 5.235, 2.619, 10.722], ["Ti", 2.251, 2.527, 10.734], ["N", 2.246, 4.592, 11.022], ["N", 5.236, 4.724, 11.077], ["Ti", 5.239, 6.711, 11.45], ["Ti", 0.75, 0.197, 11.837], ["Ti", 3.74, 0.135, 11.855], ["N", 6.757, 9.329, 12.131], ["N", 3.746, 2.342, 12.132], ["N", 0.744, 2.347, 12.137], ["N", 3.713, 9.331, 12.138], ["Ti", 2.244, 7.79, 12.469], ["Ti", 0.861, 4.496, 12.468], ["Ti", 3.63, 4.502, 12.469], ["N", 6.736, 6.465, 12.75], ["N", 3.739, 6.467, 12.751], ["Ti", 5.235, 1.953, 13.579], ["Ti", 2.246, 2.034, 13.61], ["N", 2.244, 4.168, 13.91], ["N", 3.734, 0.472, 13.93], ["N", 0.754, 0.463, 13.936], ["Ti", 6.716, 9.671, 14.096], ["Ti", 3.757, 9.675, 14.101], ["N", 2.243, 8.214, 14.433], ["N", 5.237, 8.265, 14.577], ["Ti", 3.848, 6.823, 14.718], ["Ti", 6.625, 6.824, 14.718], ["N", 5.238, 5.353, 15.098], ["Ti", 3.736, 3.874, 15.379], ["Ti", 0.755, 3.876, 15.381], ["N", 5.237, 2.43, 15.633], ["N", 2.246, 2.338, 15.72], ["Ti", 0.745, 0.934, 15.929], ["Ti", 3.745, 0.925, 15.935], ["N", 3.738, 10.146, 16.268], ["N", 6.736, 10.147, 16.269], ["Ti", 2.241, 8.66, 16.531], ["Ti", 5.238, 8.663, 16.615], ["N", 3.738, 7.216, 16.852], ["N", 6.735, 7.215, 16.854], ["Ti", 5.238, 5.753, 17.147], ["Ti", 2.244, 5.793, 17.227], ["N", 3.738, 4.29, 17.43], ["N", 0.75, 4.29, 17.43], ["Ti", 5.237, 2.82, 17.722], ["Ti", 2.244, 2.822, 17.731], ["N", 0.745, 1.349, 18.034], ["N", 3.744, 1.348, 18.036], ["Ti", 3.734, 10.575, 18.357], ["Ti", 6.739, 10.569, 18.363], ["N", 2.244, 9.103, 18.627], ["N", 5.236, 9.114, 18.657], ["Ti", 6.734, 7.637, 18.927], ["Ti", 3.739, 7.64, 18.926], ["N", 2.245, 6.173, 19.24], ["N", 5.237, 6.174, 19.238], ["Ti", 0.747, 4.701, 19.524], ["Ti", 3.742, 4.702, 19.525], ["N", 5.237, 3.236, 19.81], ["N", 2.244, 3.235, 19.814], ["Ti", 0.75, 1.773, 20.128], ["Ti", 3.738, 1.774, 20.129], ["N", 5.238, 0.306, 20.411], ["N", 2.244, 0.305, 20.412], ["Ti", 2.245, 9.526, 20.729], ["Ti", 5.238, 9.527, 20.714], ["N", 6.733, 8.056, 21.01], ["N", 3.74, 8.056, 21.01], ["Ti", 2.243, 6.59, 21.302], ["Ti", 5.237, 6.592, 21.316], ["N", 0.748, 5.122, 21.601], ["N", 3.741, 5.123, 21.602], ["Ti", 2.245, 3.661, 21.89], ["Ti", 5.238, 3.66, 21.894], ["N", 0.748, 2.196, 22.203], ["N", 3.741, 2.196, 22.204], ["Ti", 2.244, 0.72, 22.472], ["Ti", 5.237, 0.719, 22.469]], "upper_crystal": {"fills_the_heights_above_A": 22.64, "vectors_A": [[2.9926, 0.0, 0.0], [-1.4963, 10.6857, 0.0], [0.0, -2.9333, 0.5926]], "atoms_A": [["Ti", 0.748, 4.705, 19.529], ["N", 0.748, 2.191, 22.195]]}}, "notes_on_the_results": {"doubts": ["Few or none of the search's random starts led straight to this form, so a lower one may well exist.", "In the transmission's longer slab r²SCAN leaves a force of 0.21 eV/Å on a relaxed atom."]}, "run_times": ["r²SCAN relaxation between two leads, in our DFT code (222 atoms): 694 s on 32 vCPUs (AMD EPYC 9755).", "r²SCAN transmission in our DFT code (330 atoms): 314 s on one H100.", "PBEsol transmission in our DFT code (330 atoms): 285 s on one H100.", "LAK transmission in our DFT code (330 atoms): 353 s on one H100."]}